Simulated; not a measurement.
{"formula": "La4CoRh", "space_group": "C2/m", "property": "magnetic moments under pressure", "method": {"name": "r²SCAN, from cells of slightly less and more volume with the shape and atoms relaxed, at 0 K", "program": "dft", "known_error": "In our tests of r²SCAN on three strongly magnetic metals, the net moment's fall with pressure was within 12% of the measured one in two of them, but three times too small in YFe₂, and in 29 crystals whose d ln m/d ln V was 1 or more, another meta-GGA found no magnetic order in half, and typically differed by a factor of two in the rest."}, "notes": ["The remaining notes are on the crystal's structure and ground state.", "r²SCAN puts the magnetic metals Cr, Fe and Co too low in energy beside many of their compounds, so one that has been made can seem unstable, most of all where that element is among its competing phases."], "caution": "The crystal's structure or ground state is in some doubt; see the notes after the results.", "values": {"log_moment_slope_with_log_volume": null, "hydrostatic_bulk_modulus_GPa": null}, "structure": {"cell": {"a": 12.442, "b": 4.2, "c": 7.253, "beta": 101.31}, "sites": [["La", "4i", 0.1203, 0, 0.3639], ["La", "4i", 0.3816, 0, 0.1177], ["Co", "2a", 0, 0, 0], ["Rh", "2d", 0, 0.5, 0.5]], "relaxed_in": "r²SCAN", "starting_structure": "a calculated one from the Alexandria database"}, "ground_state": {"method": "r²SCAN", "program": "dft", "energy_above_hull_meV_per_atom": 62, "magnetic_order": "ferromagnetic"}, "notes_on_the_results": {"notes": ["The moments end in another state, even with no strain, so the numbers that follow may be far off, and don't count as results. With 2% less and more volume (steps of 0.02 in ln V), and the shape and atoms relaxed, in the same magnetic order, the pressure changes by +0.36 and −0.39 GPa, which is a bulk modulus of 18.8 GPa. Each 1% of volume changes a by 0.96%, b by −0.06% and c by 0.04%, and the angles too. The integral of the spin density's size, which is 0.15 μB per atom, changes by −9.45% when squeezed and by +6.33% when stretched, but some spins turn over, so no slope is given.", "The remaining notes are on the crystal's structure and ground state.", "DFT often gives a metal weak moments that the real one lacks, so this one's may not be real."]}, "run_times": {"this_property": ["r²SCAN relaxation in a fixed cell, 11 runs (6 atoms, 560 k-points, spin-polarised): from 48 s (3 steps) to 1.8 min (4 steps) on 16 vCPUs (AMD EPYC), summing to 15 min."]}}